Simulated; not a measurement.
{"formula": "Ga2Al3O8", "space_group": "C2/m", "property": "relaxed structure and formation energy", "method": {"name": "r²SCAN", "program": "dft", "known_error": "On oxides and halides in our tests, it missed measured formation enthalpies by 0.07 eV per atom and volumes by 1% on average. Its competing phases and elements may have used one too. Put on one zero, their energies agreed within 0.13 meV per atom in nine of ten, but about one magnetic run in fifty ended in another state."}, "notes": ["A learned potential took the relaxation's first steps, and DFT finished it. No distortion of lower symmetry was looked for, except any that an order of spins or orbitals brings, so the crystal may be unstable against one.", "The hull is built from a list of measured and predicted phases of these elements, in the same method. Most of those were relaxed by a learned potential and then loosely by DFT, which in a few left the potential's cell as it was.", "The states at the Fermi level are averaged over about 0.1 eV.", "A label such as Al1 counts that element's sites, in the structure's order.", "The formation energy is relative to α-Ga, fcc Al and O₂ molecules.", "Our list of phases has no other structure of this formula, so none was compared.", "Without a U, r²SCAN can turn an insulating oxide or halide with moments into a metal.", "r²SCAN can give a metal moments that are too large, or that the real one lacks, and can choose the wrong order."], "values": {"formation_energy_eV_per_atom": -2.618, "energy_above_hull_meV_per_atom": 94, "cohesive_energy_eV_per_atom": 5.63, "band_gap_eV": 0.0, "states_at_fermi_level_per_eV_per_atom": 0.25, "unenhanced_sommerfeld_coefficient_mJ_per_K2_per_mol_of_atoms": 0.59, "density_g_per_cm3": 4.57, "volume_Å3_per_atom": 9.73, "magnetic_order": "ferromagnetic", "kind_of_order_is_decided_in_this_method": true, "net_moment_μB_per_formula_unit": 1.0, "dimensions_of_bonding": 3, "is_polar": false, "nearest_neighbours_Å": {"Ga–O": 1.84, "Al–O": 1.87}, "neighbours": {"Ga": "4 O (2 at 1.84 and 2 at 1.86 Å) [GaO₄ tetrahedron, angles 105 to 114°]", "Al1": "6 O (4 at 1.88 and 2 at 1.93 Å) [AlO₆ octahedron, angles 83 to 97°]", "Al2": "6 O (2 at 1.87, 2 at 1.88 and 2 at 1.96 Å) [AlO₆ octahedron, angles 82 to 97°]", "O1": "1 Ga at 1.86 Å and 3 Al (1 at 1.93 and 2 at 1.96 Å)", "O2": "1 Ga at 1.86 Å and 2 Al at 1.87 Å", "O3": "1 Ga at 1.84 Å and 2 Al at 1.88 Å"}, "shortest_distances_of_other_pairs_Å": {"Al–Al": 2.75, "Ga–Al": 3.24, "Ga–Ga": 3.34}, "lowest_mixture_of_other_formulas": [{"formula": "Al2O3", "space_group": "R-3c", "share_of_atoms": 0.577, "formation_energy_eV_per_atom": -3.308, "structure_is_from": "the Materials Project"}, {"formula": "Ga2O3", "space_group": "C2/m", "share_of_atoms": 0.385, "formation_energy_eV_per_atom": -2.087, "structure_is_from": "the Materials Project"}, {"formula": "O2", "space_group": "C2/m", "share_of_atoms": 0.038, "formation_energy_eV_per_atom": -0.028, "structure_is_from": "the Materials Project"}], "energy_above_that_mixture_meV_per_atom": 94}, "structure": {"cell": {"a": 9.738, "b": 5.708, "c": 4.899, "beta": 111.75}, "sites": [["Ga", "4i", 0.3152, 0, 0.8567], ["Al", "2a", 0, 0, 0], ["Al", "4h", 0, 0.2595, 0.5], ["O", "4i", 0.1103, 0, 0.7439], ["O", "4i", 0.3874, 0, 0.2647], ["O", "8j", 0.1095, 0.2364, 0.2554]], "relaxed_in": "r²SCAN", "before_relaxation": {"source": "a calculated one from the Alexandria database", "space_group": "C2/m", "cell": {"a": 9.832, "b": 5.773, "c": 4.958, "beta": 111.52}, "sites": [["Ga", "4i", 0.3163, 0, 0.8582], ["Al", "2a", 0, 0, 0], ["Al", "4h", 0, 0.2592, 0.5], ["O", "4i", 0.1106, 0, 0.7434], ["O", "4i", 0.3879, 0, 0.2658], ["O", "8j", 0.1089, 0.236, 0.2549]]}}, "notes_on_the_results": {"notes": ["It has no gap, as the valence and conduction bands overlap, by at least 0.38 eV."]}, "run_times": {"relaxation_and_ground_state": ["The learned potential PET-MAD, first guess at the structure, which DFT may not use (13 atoms): 11 s on 4 vCPUs (Intel Xeon).", "r²SCAN single point, 19 runs: from 4 s (13 atoms, 150 k-points, light settings) to 66 s (13 atoms, 150 k-points, spin-polarised, light settings) on 4 vCPUs, summing to 5.9 min.", "r²SCAN single point, 2 runs (spin-polarised): 3 s (26 atoms, 375 k-points) and 4 s (13 atoms, 750 k-points) on one H100 GPU.", "r²SCAN relaxation (13 atoms, 320 k-points, spin-polarised, 5 steps): 42 s on 4 vCPUs (Intel Xeon 6975P-C).", "r²SCAN relaxation (26 atoms, 160 k-points, spin-polarised, 6 steps): 13 s on 16 vCPUs (AMD EPYC).", "r²SCAN single point (13 atoms, 150 k-points, spin-polarised, light settings): 20 s on 4 vCPUs (AMD EPYC 9R45).", "r²SCAN single point with band energies, 4 runs (13 atoms, 750 k-points, spin-polarised): from 10 s (bands at 15 k-points) to 24 s (bands at 476 k-points) on 16 vCPUs, summing to 67 s.", "Together these used 50 vCPU-minutes and 7 s of an H100."]}}